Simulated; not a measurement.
{"formula": "RbSn2(PO4)3", "space_group": "R-3", "property": "dielectric response", "method": {"name": "r²SCAN perturbation theory, at 0 K", "program": "dft", "known_error": "In our tests against measurements, in r²SCAN, electronic permittivities of main-group and closed-shell compounds were typically 4% too high (65 crystals), and static ones under 20 were 4% off (85, mostly measured at room temperature)."}, "notes": ["The indices and the reflectance, at normal incidence, hold well below the gap and above the vibrations, and the polarisability is by Clausius and Mossotti's relation. A single permittivity is a mean over directions, and the single index and the reflectance follow from the mean electronic permittivity. The principal indices are listed lowest first, and the birefringence is their spread.", "Tensors have x along a and y in the plane of a and b, and a Born tensor is that of the atom at its site's listed position, with a row for each direction of the field. An element's sites are numbered in the structure's order.", "The listed frequencies are harmonic, at Γ and transverse, with each degenerate set given once. Stability away from Γ wasn't calculated.", "The values leave out spin–orbit coupling.", "The remaining notes are on the crystal's structure and ground state.", "The gap in r²SCAN is typically 20 to 30% too narrow, by our tests."], "values": {"static_permittivity": 6.72, "electronic_permittivity": 2.78, "ionic_permittivity": 3.94, "refractive_index": 1.67, "principal_refractive_indices": [1.657, 1.657, 1.684], "birefringence": 0.027, "reflectance_below_the_gap": 0.062, "electronic_polarisability_Å3_per_formula_unit": 21.4, "static_permittivity_tensor": [[6.71, 0, 0], [0, 6.71, 0], [0, 0, 6.72]], "electronic_permittivity_tensor": [[2.75, 0, 0], [0, 2.75, 0], [0, 0, 2.84]], "born_charges_e": [{"site": "Rb1", "mean": 1.29, "tensor": [[1.19, 0.01, 0], [-0.01, 1.19, 0], [0, 0, 1.47]]}, {"site": "Rb2", "mean": 1.28, "tensor": [[1.21, 0.01, 0], [-0.01, 1.21, 0], [0, 0, 1.4]]}, {"site": "Sn1", "mean": 4.47, "tensor": [[4.31, 0.15, 0], [-0.15, 4.31, 0], [0, 0, 4.78]]}, {"site": "Sn2", "mean": 4.42, "tensor": [[4.32, 0.38, 0], [-0.38, 4.32, 0], [0, 0, 4.62]]}, {"site": "P", "mean": 3.77, "tensor": [[3.72, -0.55, 0.18], [0.28, 3.84, 0.33], [0.44, -0.1, 3.76]]}, {"site": "O1", "mean": -1.82, "tensor": [[-1.2, 0.54, 0.23], [0.46, -2.74, -0.56], [0.22, -0.71, -1.54]]}, {"site": "O2", "mean": -1.78, "tensor": [[-1.35, 0.42, 0.6], [0.41, -1.7, -0.86], [0.5, -0.64, -2.28]]}, {"site": "O3", "mean": -1.83, "tensor": [[-1.59, 0.9, -0.41], [0.69, -2.32, 0.63], [-0.38, 0.79, -1.57]]}, {"site": "O4", "mean": -1.73, "tensor": [[-1.25, 0.33, -0.29], [0.17, -1.95, 0.8], [-0.16, 0.82, -1.98]]}], "infrared_active_frequencies_cm-1": [55, 72, 96, 123, 124, 159, 167, 177, 189, 210, 211, 229, 251, 263, 295, 301, 342, 366, 395, 430, 438, 460, 542, 557, 565, 566, 610, 637, 1008, 1030, 1037, 1051, 1073, 1078, 1175, 1194], "permittivity_that_each_adds": [0.15, 0.13, 0.0, 0.03, 0.02, 0.06, 0.03, 0.21, 0.61, 0.03, 0.53, 0.4, 0.09, 0.0, 0.0, 0.04, 0.39, 0.28, 0.06, 0.01, 0.03, 0.02, 0.04, 0.01, 0.03, 0.01, 0.03, 0.04, 0.05, 0.01, 0.06, 0.37, 0.14, 0.01, 0.0, 0.01], "other_optical_frequencies_cm-1": [101, 115, 132, 141, 152, 164, 165, 190, 195, 217, 241, 269, 301, 317, 357, 362, 406, 433, 449, 451, 544, 560, 580, 582, 627, 649, 1004, 1034, 1034, 1053, 1071, 1074, 1087, 1207], "highest_polar_longitudinal_frequency_cm-1": 1223}, "structure": {"cell": {"a": 8.332, "c": 24.115}, "sites": [["Rb", "3a", 0, 0, 0], ["Rb", "3b", 0, 0, 0.5], ["Sn", "6c", 0, 0, 0.1493], ["Sn", "6c", 0, 0, 0.3443], ["P", "18f", 0.0017, 0.2894, 0.2505], ["O", "18f", 0.0299, 0.8265, 0.0955], ["O", "18f", 0.0392, 0.2174, 0.1965], ["O", "18f", 0.0743, 0.8557, 0.3964], ["O", "18f", 0.0896, 0.8593, 0.7042]], "relaxed_in": "r²SCAN", "starting_structure": "a measured one from the Crystallography Open Database"}, "ground_state": {"method": "r²SCAN", "program": "dft", "energy_above_hull_meV_per_atom": 0, "magnetic_order": "none"}, "notes_on_the_results": {"notes": ["Of the 3.94 that the ions add to the mean permittivity, 0.61 comes from the vibration at 189 cm⁻¹ (kinetic energy 80% O and 13% Sn), 0.53 from that at 211 cm⁻¹ (63% O, 25% Sn and 11% P) and 0.40 from that at 229 cm⁻¹ (70% O and 27% Sn). The lowest vibration that adds 0.1 or more is at 55 cm⁻¹ (93% Rb), and adds 0.15. The polar vibrations' mean frequency, weighted by what each adds and taken over inverse squares, is 170 cm⁻¹.", "The lowest optical vibration's kinetic energy is 93% Rb, and the highest one's 64% O and 36% P.", "The structure's symmetry forbids piezoelectricity."]}, "run_times": {"this_property": ["r²SCAN DFPT Γ-point phonons, permittivity and Born charges with their ground state (36 atoms, 25 k-points, further k-points of its own for the field's response): 83 s on 16 vCPUs (AMD EPYC)."]}}